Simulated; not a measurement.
{"formula": "YbAuBi", "space_group": "P6_3mc", "property": "plasma frequency and Fermi velocity", "method": {"name": "r²SCAN+rVV10", "program": "The DFT code and BoltzTraP2 26.3.1", "known_error": "In our tests on 28 metals, its plasma frequencies missed the measured ones by 13% in the median and were mostly too high, most of all in the magnets Fe and FeSn, at 1.7 and 2.6 times the measured."}, "notes": ["BoltzTraP2 interpolated the bands from 675 irreducible k-points. The sums over the Fermi surface are at 300 K, without spin–orbit coupling. The plasma frequency is Drude's, unscreened. All electrons are taken to have one mean free path λ, which isn't calculated. Correlations that make electrons heavier are left out.", "r²SCAN+rVV10 puts ytterbium's filled 4f states too high, so the real crystal may be a semiconductor, with no Fermi surface.", "The remaining notes are on the crystal's structure and ground state.", "A real form can lie above another if it is made at high pressure or temperature. DFT can also misrank two forms, as r²SCAN puts rutile above anatase, and hcp Co above bcc.", "r²SCAN binds trivalent Yb too weakly, by about 0.6 eV for each Yb atom beyond its usual error, and divalent YbCl₂ by 0.4, in our tests against measurement."], "caution": "The crystal's structure or ground state is in some doubt; see the notes after the results.", "structure": {"cell": {"a": 4.769, "c": 7.71}, "sites": [["Yb", "2a", 0, 0, 0], ["Au", "2b", "1/3", "2/3", 0.1679], ["Bi", "2b", "1/3", "2/3", 0.7754]], "relaxed_in": "r²SCAN+rVV10", "starting_structure": "a calculated one from the Materials Project"}, "values": {"plasma_frequency_eV": 1.76, "rms_fermi_velocity_1e5_m_per_s": 3.38, "resistivity_times_mean_free_path_1e-16_ohm_m2": 57.4, "lowest_plasma_frequency_eV": 1.39, "highest_plasma_frequency_eV": 1.92, "resistivity_times_mean_free_path_along_best_axis_1e-16_ohm_m2": 50.5, "resistivity_times_mean_free_path_along_worst_axis_1e-16_ohm_m2": 79.2}, "ground_state": {"method": "r²SCAN+rVV10", "program": "dft", "energy_above_hull_meV_per_atom": 56, "magnetic_order": "none"}, "notes_on_the_results": {"notes": ["The plasma frequency is 1.92 eV in the ab plane and 1.39 along c, with a root mean square of 1.76. On their own k-mesh, these sums have 0.26 states per eV and atom at the Fermi level.", "The resistivity times λ is 50.5 × 10⁻¹⁶ Ω m² in the ab plane and 79.2 along c, with a harmonic mean of 57.4.", "The remaining notes are on the crystal's structure and ground state.", "The crystal lies 56 meV per atom above another structure of this formula, one from our own calculations in space group F-43m.", "r²SCAN puts ytterbium's filled 4f states too high, which often closes a gap. In that functional the crystal's electrons nearly fill whole bands, so the real one may well be a semiconductor.", "Spin–orbit coupling takes the ground state's density of states at the Fermi level from 0.25 to 0.41 per eV per atom."]}, "run_times": {"this_property": ["r²SCAN+rVV10 single point with band energies, 2 runs (6 atoms, 320 k-points): 30 s (bands at 56 k-points) and 38 s (bands at 120 k-points) on 4 vCPUs (AMD EPYC).", "r²SCAN+rVV10 single point with band energies, 5 runs (6 atoms, 320 k-points): from 22 s (bands at 320 k-points) to 41 s (bands at 675 k-points) on 16 vCPUs (AMD EPYC), summing to 2.3 min.", "BoltzTraP2, band interpolation and Boltzmann transport, 4 runs (6 atoms, 16 bands): from 10 s (120 irreducible k-points) to 16 s (675 irreducible k-points) on 4 vCPUs, summing to 50 s.", "Together these used 44 vCPU-minutes."]}}